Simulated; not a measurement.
{"material": "amorphous SiO₂/largely crystalline HfO₂ with an oxide layer of 50% Dy and 50% Pr", "family": "dipole layers between amorphous silica and largely crystalline hafnia", "design": {"dopant": "Pr", "codopant": "Dy", "share": 50}, "added_cations_1e14_per_cm2": {"Dy": 3.63, "Pr": 3.63}, "method": "Learned potentials made this structure. NEP89 quenched the two films, and PET-MAD relaxed them, and then, with every mass set to 25 u, melted the middle of the stack at 5000 K, held it at 3200 K for 4.5 ps, cooled it to 1400 K in 9 ps and then to 100 K, and relaxed it. r²SCAN in our DFT code at 500 eV (PAW, Γ point, dipole correction) then relaxed it for up to 12 steps, towards 0.12 eV/Å. Atoms tagged 0 stayed where the potentials put them, and those tagged 2 moved as one body. The undoped stacks' and crystalline oxides' values were calculated beforehand in our DFT code, with the same PAW files. A threshold shift is the vacuum step of a blank, which is the same stack with a layer of HfO₂, less this stack's. The learned potential is poor for open 4f shells, so it melted Y in place of Dy, and only the DFT relaxation tells the two apart. There Dy is trivalent, with its 4f electrons held in the core, so their levels are left out of the gap. The learned potential is poor for open 4f shells, so it melted La in place of Pr, and only the DFT relaxation tells the two apart. There Pr is trivalent, with its 4f electrons held in the core, so their levels are left out of the gap.", "check_against_measurements": "This method missed its check: for six elements, differences between mean shifts were 0.32 V off, where 0.25 was allowed and predicting no change gives 0.44. That supports a large change's direction, and not its size. The other quantities are unchecked. Measured with Dy alone, in other stacks: about −0.25 V from a 1 nm cap, of which an unknown share reached the interface (Van Elshocht et al., Journal of Vacuum Science and Technology B 27, 209, 2009). No measured shift was compared for Pr.", "limits": "There is no silicon channel, gate metal or fixed charge, and the layer was put at the interface by hand. The potentials have no explicit long-range electrostatics. PET-MAD's energies favour large dipoles more than r²SCAN's do, so it probably exaggerates differences between layers. The slab's free faces can set its gap. The melt's height is fixed by an assumed volume for each oxide, which the added thickness mostly repeats.", "note": "This is one small glass. Its step scatters from glass to glass by 0.6 to 1.2 V, depending on the layer, so only the mean of many is a prediction. A state's shares are as our DFT code divides it among the atoms, and another division would give other shares.", "caution": "Some of these results are doubtful; see the notes after them.", "zero_of_the_shifts": "The blank only adds HfO₂ to HfO₂, which should shift nothing, yet its vacuum step lies 0.26 ± 0.05 V from that of the stack with no layer, for an unknown cause. So the zero of these shifts is unsure by about that much, and those from the blank were mostly more negative than the measured ones.", "threshold_shift_of_all_cells_V": {"mean": -0.549, "standard_error": 0.068, "cells": 128, "mean_from_the_stack_with_no_layer": -0.284}, "r2SCAN": {"vacuum_step_hafnia_less_silica_eV": -1.13, "slab_gap_eV": 3.979, "highest_filled_state_shares": {"O": 0.95, "Si": 0.01, "Hf": 0.01, "Pr": 0.01, "Dy": 0.01}, "lowest_empty_state_shares": {"O": 0.46, "Si": 0.0, "Hf": 0.31, "Pr": 0.22, "Dy": 0.01}, "threshold_shift_V": -0.166, "largest_force_left_eV_per_angstrom": 0.119, "dopants": {"Dy": {"effective_coordination_number": 5.78, "oxygen_bond_angstrom": 2.277, "share_of_its_oxygens_on_Si": 0.52, "share_of_its_oxygens_on_Hf": 0.52}, "Pr": {"effective_coordination_number": 5.66, "oxygen_bond_angstrom": 2.441, "share_of_its_oxygens_on_Si": 0.44, "share_of_its_oxygens_on_Hf": 0.6}}, "Si_O_Si_bridges": 41, "oxygens_on_one_Si": 14, "O_O_bonds": 0}, "structure_from_the_learned_potentials": {"cell_angstrom": [10.5, 10.5, 29.0], "elements": "O O Si O O O O Si O O O Si O O O Si O Si Si O O O O O O O Si O Si Si O O O Si O O Si O Si O Si O O O O Si O O Si O Si O O O O Si O O Si O O Si Si O O Si Si O Si Si O O O O Hf O O O O O O O O O Hf Hf O Hf Hf O O Hf O Hf O O O Hf O Hf Hf O O O O O O Hf Hf O O O Hf Hf O O Hf O Hf O O Hf O O O Hf O O O O Hf Hf O Hf O O O Hf O O O O Hf Hf O Pr O O O O O Dy Pr O Pr O O Pr Dy O Dy Dy O O", "tags": "10001001100001100100101100100110101011111001100111110011100001001111001122121112221222121112211211212121222122111212121122221221111222112111212111111111111111111111", "positions_angstrom": [[6.37, 9.085, 9.744], [10.329, 9.98, 5.303], [3.38, 1.358, 6.006], [6.757, 5.049, 8.2], [0.916, 9.265, 9.684], [6.169, 8.656, 5.503], [4.841, 9.188, 7.685], [6.067, 0.873, 15.207], [4.957, 10.192, 15.488], [3.032, 5.545, 5.078], [8.821, 7.913, 5.379], [7.364, 7.682, 6.046], [7.902, 3.769, 6.231], [8.901, 5.833, 12.642], [5.51, 0.973, 9.099], [0.332, 0.782, 6.121], [10.494, 8.426, 7.411], [4.312, 2.072, 8.94], [10.331, 9.633, 8.5], [9.469, 2.91, 8.227], [9.574, 3.853, 10.933], [4.723, 3.605, 8.827], [3.135, 5.269, 11.559], [8.867, 9.542, 9.134], [10.488, 4.592, 6.523], [1.016, 7.548, 5.112], [10.344, 3.35, 9.567], [3.54, 8.05, 5.74], [9.413, 3.357, 6.666], [3.784, 6.668, 11.034], [4.945, 2.062, 14.996], [0.295, 0.471, 7.725], [0.724, 2.078, 10.098], [10.304, 8.426, 5.781], [2.5, 7.79, 10.968], [1.853, 0.997, 5.686], [2.341, 9.372, 10.499], [10.162, 5.305, 15.503], [8.18, 9.74, 13.835], [9.879, 2.89, 16.417], [2.011, 1.742, 11.045], [9.912, 2.078, 5.799], [6.963, 6.157, 5.743], [6.288, 4.676, 10.801], [0.816, 4.572, 9.01], [3.625, 4.202, 5.844], [1.872, 6.428, 7.243], [3.748, 9.7, 9.851], [7.713, 8.348, 9.193], [0.797, 5.042, 12.55], [5.592, 4.882, 9.383], [1.998, 0.145, 11.491], [3.558, 1.579, 7.613], [3.666, 2.724, 5.154], [9.349, 10.231, 14.897], [5.156, 9.886, 9.087], [7.47, 8.322, 14.292], [4.324, 0.111, 5.539], [2.386, 6.914, 5.76], [5.187, 4.408, 6.211], [7.48, 7.823, 7.646], [9.763, 4.473, 12.457], [4.714, 9.126, 6.084], [2.556, 3.998, 7.067], [0.903, 8.307, 13.647], [2.307, 4.389, 12.637], [9.256, 3.961, 15.31], [3.351, 1.954, 10.208], [6.7, 4.818, 6.588], [1.29, 4.928, 7.479], [2.092, 2.805, 12.26], [8.123, 7.291, 10.33], [6.404, 5.658, 23.858], [1.154, 8.412, 22.097], [3.26, 0.902, 15.995], [1.146, 5.684, 21.906], [3.312, 6.791, 19.477], [9.456, 3.472, 13.725], [2.666, 9.087, 16.142], [4.658, 8.414, 22.086], [4.657, 0.439, 21.9], [6.405, 0.408, 23.853], [5.987, 5.93, 14.186], [2.902, 5.66, 23.852], [9.907, 9.532, 22.395], [8.152, 1.695, 23.49], [2.989, 4.355, 20.242], [8.153, 6.944, 23.488], [3.27, 2.931, 18.597], [6.506, 4.301, 20.343], [6.985, 1.274, 16.473], [4.654, 1.697, 23.484], [4.653, 3.163, 22.095], [4.458, 0.04, 19.635], [6.372, 6.818, 19.707], [9.904, 8.097, 23.922], [3.227, 0.827, 18.02], [0.963, 0.328, 19.577], [6.402, 8.099, 23.909], [4.807, 5.472, 19.795], [4.654, 6.949, 23.479], [6.314, 9.879, 20.098], [6.402, 2.849, 23.919], [6.994, 0.399, 13.941], [1.15, 3.16, 22.094], [9.901, 5.655, 23.858], [8.16, 8.409, 22.097], [0.767, 9.295, 15.278], [9.899, 4.279, 22.388], [9.901, 2.847, 23.915], [9.42, 1.567, 18.984], [1.576, 0.685, 15.108], [6.612, 8.345, 18.38], [2.901, 4.28, 22.388], [10.08, 9.548, 20.207], [2.907, 8.098, 23.909], [3.133, 7.819, 17.63], [9.907, 0.406, 23.866], [10.212, 3.367, 18.526], [10.05, 4.396, 20.287], [2.902, 2.848, 23.914], [2.907, 9.531, 22.384], [8.16, 0.433, 21.91], [4.655, 5.684, 21.902], [1.396, 2.297, 19.261], [1.152, 1.695, 23.486], [2.908, 0.407, 23.851], [10.027, 8.037, 16.336], [2.94, 2.983, 16.584], [8.292, 6.943, 18.065], [8.221, 5.658, 19.718], [6.404, 4.28, 22.389], [8.15, 3.156, 22.095], [1.151, 6.946, 23.486], [4.942, 1.98, 19.429], [6.145, 7.472, 16.633], [8.151, 5.683, 21.906], [1.34, 5.973, 19.763], [1.262, 4.737, 18.147], [8.172, 9.533, 17.995], [1.15, 0.437, 21.906], [2.681, 9.847, 20.23], [6.411, 9.532, 22.384], [9.874, 8.344, 18.415], [4.666, 4.427, 18.106], [7.307, 1.985, 19.882], [0.426, 10.137, 17.755], [3.405, 6.38, 16.287], [8.309, 4.059, 18.516], [2.917, 4.527, 14.108], [4.552, 6.203, 9.627], [9.05, 0.728, 16.839], [10.213, 7.803, 11.826], [4.828, 7.331, 12.068], [4.913, 7.887, 14.629], [1.296, 7.542, 18.345], [4.659, 9.008, 18.281], [5.317, 4.326, 15.679], [1.796, 4.892, 15.943], [8.848, 9.464, 12.41], [6.821, 6.283, 12.036], [8.226, 6.77, 15.762], [7.749, 4.443, 15.626], [9.967, 6.834, 19.888]]}, "structure_after_r2SCAN": {"cell_angstrom": [10.5, 10.5, 29.0], "elements": "O O Si O O O O Si O O O Si O O O Si O Si Si O O O O O O O Si O Si Si O O O Si O O Si O Si O Si O O O O Si O O Si O Si O O O O Si O O Si O O Si Si O O Si Si O Si Si O O O O Hf O O O O O O O O O Hf Hf O Hf Hf O O Hf O Hf O O O Hf O Hf Hf O O O O O O Hf Hf O O O Hf Hf O O Hf O Hf O O Hf O O O Hf O O O O Hf Hf O Hf O O O Hf O O O O Hf Hf O Pr O O O O O Dy Pr O Pr O O Pr Dy O Dy Dy O O", "tags": "10001001100001100100101100100110101011111001100111110011100001001111001122121112221222121112211211212121222122111212121122221221111222112111212111111111111111111111", "positions_angstrom": [[6.381, 9.024, 9.762], [10.329, 9.98, 5.303], [3.38, 1.358, 6.006], [6.757, 5.049, 8.2], [0.908, 9.239, 9.661], [6.169, 8.656, 5.503], [4.841, 9.188, 7.685], [6.009, 0.541, 14.658], [4.824, 9.9, 14.782], [3.032, 5.545, 5.078], [8.821, 7.913, 5.379], [7.364, 7.682, 6.046], [7.902, 3.769, 6.231], [8.894, 5.72, 12.632], [5.522, 0.942, 9.096], [0.332, 0.782, 6.121], [10.494, 8.426, 7.411], [4.337, 2.061, 8.932], [10.331, 9.633, 8.5], [9.469, 2.91, 8.227], [9.554, 3.856, 10.833], [4.723, 3.605, 8.827], [2.992, 5.167, 11.29], [8.844, 9.574, 9.072], [10.488, 4.592, 6.523], [1.016, 7.548, 5.112], [10.368, 3.323, 9.531], [3.54, 8.05, 5.74], [9.413, 3.357, 6.666], [3.708, 6.569, 10.867], [4.96, 1.795, 14.494], [0.295, 0.471, 7.725], [0.745, 2.055, 10.064], [10.304, 8.426, 5.781], [2.44, 7.691, 10.792], [1.853, 0.997, 5.686], [2.341, 9.314, 10.462], [10.041, 4.866, 15.354], [8.175, 9.471, 13.344], [9.694, 2.38, 16.069], [2.022, 1.665, 11.004], [9.912, 2.078, 5.799], [6.963, 6.157, 5.743], [6.245, 4.713, 10.787], [0.833, 4.566, 9.005], [3.625, 4.202, 5.844], [1.872, 6.428, 7.243], [3.776, 9.64, 9.879], [7.744, 8.345, 9.169], [0.77, 4.872, 12.557], [5.592, 4.881, 9.36], [2.014, 0.082, 11.456], [3.558, 1.579, 7.613], [3.666, 2.724, 5.154], [9.284, 9.881, 14.497], [5.173, 9.851, 9.102], [7.396, 8.056, 13.671], [4.324, 0.111, 5.539], [2.386, 6.914, 5.76], [5.187, 4.408, 6.211], [7.48, 7.823, 7.646], [9.715, 4.339, 12.389], [4.714, 9.126, 6.084], [2.556, 3.998, 7.067], [1.016, 7.931, 13.352], [2.313, 4.304, 12.469], [9.114, 3.56, 15.077], [3.363, 1.904, 10.182], [6.7, 4.818, 6.588], [1.29, 4.928, 7.479], [2.123, 2.701, 12.236], [8.203, 7.2, 10.184], [6.296, 5.186, 23.361], [1.046, 7.94, 21.6], [3.197, 0.628, 15.429], [1.038, 5.212, 21.409], [3.146, 6.379, 19.088], [9.356, 3.189, 13.47], [2.62, 8.73, 15.722], [4.55, 7.941, 21.589], [4.549, -0.034, 21.404], [6.297, -0.065, 23.356], [6.057, 5.734, 13.932], [2.794, 5.187, 23.355], [9.799, 9.059, 21.898], [8.044, 1.222, 22.993], [2.903, 3.889, 19.76], [8.045, 6.471, 22.991], [3.176, 2.527, 18.057], [6.369, 3.854, 19.855], [6.846, 0.733, 16.031], [4.546, 1.224, 22.987], [4.545, 2.69, 21.598], [4.369, -0.33, 19.149], [6.248, 6.362, 19.21], [9.796, 7.624, 23.425], [3.297, 0.488, 17.421], [0.779, -0.144, 19.129], [6.294, 7.627, 23.412], [4.677, 5.057, 19.312], [4.546, 6.476, 22.982], [6.218, 9.504, 19.624], [6.294, 2.376, 23.422], [7.016, 0.16, 13.425], [1.042, 2.687, 21.598], [9.793, 5.182, 23.361], [8.052, 7.936, 21.6], [0.695, 8.962, 14.928], [9.791, 3.806, 21.891], [9.793, 2.374, 23.418], [9.402, 1.036, 18.603], [1.476, 0.346, 14.663], [6.53, 7.943, 17.947], [2.793, 3.808, 21.891], [9.97, 9.009, 19.74], [2.799, 7.626, 23.412], [2.944, 7.549, 17.325], [9.799, -0.066, 23.37], [10.167, 2.834, 18.098], [10.0, 3.921, 19.8], [2.794, 2.376, 23.418], [2.799, 9.059, 21.887], [8.052, -0.04, 21.413], [4.547, 5.211, 21.405], [1.367, 1.777, 18.76], [1.044, 1.223, 22.99], [2.8, -0.065, 23.354], [9.862, 7.656, 15.834], [2.833, 2.676, 16.032], [8.164, 6.452, 17.58], [8.093, 5.166, 19.211], [6.296, 3.808, 21.892], [8.042, 2.683, 21.598], [1.043, 6.473, 22.989], [4.86, 1.598, 18.984], [6.171, 7.3, 16.13], [8.043, 5.211, 21.409], [1.212, 5.464, 19.294], [1.252, 4.162, 17.721], [8.113, 9.09, 17.63], [1.042, -0.036, 21.409], [2.575, 9.395, 19.658], [6.303, 9.059, 21.887], [9.753, 7.816, 17.92], [4.568, 4.038, 17.604], [7.217, 1.547, 19.437], [0.391, 9.614, 17.292], [3.396, 6.132, 16.043], [8.214, 3.472, 18.143], [3.06, 4.539, 13.859], [4.521, 6.186, 9.484], [8.89, 0.251, 16.439], [10.311, 7.488, 11.521], [4.701, 7.197, 11.958], [4.636, 7.582, 14.386], [1.109, 6.892, 17.752], [4.587, 8.606, 17.843], [5.198, 4.014, 15.229], [1.713, 4.704, 15.631], [9.003, 9.242, 11.997], [6.832, 6.392, 11.952], [8.041, 6.401, 15.206], [7.6, 4.033, 15.322], [9.837, 6.33, 19.414]]}, "notes_on_the_results": {"known_limit": "Where our DFT code holds a lanthanide's 4f shell in the core, it uses pslibrary's PAW files with an added f projector. That projector was set by agreement with VASP, so a repeat in VASP isn't wholly independent. "}, "run_times": ["melt and quench of 2 cells with the learned potential PET-MAD, 64 runs (164 atoms): 3,172 to 6,674 s each on 4 vCPUs (AMD EPYC, Intel Xeon).", "r²SCAN relaxation in our DFT code, 128 runs (164 atoms): 151 to 1,107 s each on 16 vCPUs (AMD EPYC, Intel Xeon).", "HSE06 single point in our DFT code, 4 runs (164 atoms): 592 to 872 s each on 16 vCPUs (AMD EPYC, Intel Xeon)."]}